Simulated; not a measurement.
{"formula": "W2C", "space_group": "Pbcn", "property": "dilute substitutional solute", "of": {"solute": "Sc", "on_the_site_of": "W"}, "method": {"name": "r²SCAN supercell, relaxed in a fixed cell and corrected for its strain", "program": "dft", "known_error": "In pure non-magnetic metals, plain r²SCAN missed 22 measured heats of solution by 0.13 eV on average and up to 0.5, 32 changes of volume by 0.6 Å³ and up to 3.8, with transition metals' the worst, and 18 bindings with a vacancy by 0.07 eV and up to 0.2, and all three heats at saturation were 0.3 to 0.7 eV too high; no compound was checked."}, "notes": ["One atom of Sc took the place of one of W in a supercell of 48 atoms that repeats every 9.3 Å, and the atoms were relaxed in the fixed cell.", "No site between the atoms was calculated. Each relaxation kept its starting symmetry, so a lower form with less would have been missed. Zero-point motion and the entropy of vibrations are left out.", "The values leave out spin–orbit coupling."], "values": {"replaces": "W", "heat_of_solution_from_its_element_eV": -1.54, "chemical_potential_of_the_replaced_atom_for_that_heat_from_its_element_eV": 0.0, "heat_of_solution_at_saturation_eV": -0.3, "change_of_volume_Å3_per_solute_atom": 2.9}, "structure": {"cell": {"a": 4.716, "b": 6.079, "c": 5.207}, "sites": [["W", "8d", 0.244, 0.1232, 0.0811], ["C", "4c", 0, 0.3788, 0.25]], "relaxed_in": "r²SCAN", "starting_structure": "a calculated one from the Materials Project"}, "ground_state": {"method": "r²SCAN", "program": "dft", "energy_above_hull_meV_per_atom": 110, "magnetic_order": "none"}, "notes_on_the_results": {"notes": ["Its heat of solution on W is −1.54 eV, counted from hcp Sc (space group P6_3/mmc, ferromagnetic in r²SCAN, unlike the real metal; the moments lower it by about 40 meV per atom), so dissolving it gives off heat. That is for the growth of the host that favours the solute most, with a chemical potential, counted from the element at 0 K, of 0.00 eV for W, in equilibrium with solid WC from the Materials Project. At saturation the heat on W is −0.30 eV, with chemical potentials, counted from the elements at 0 K, of −1.24 eV for Sc and 0.00 eV for W, in equilibrium with elemental W and solid Sc₂W₂C₃ from OQMD. That heat depends on how stable solid Sc₂W₂C₃ really is, for which only a predicted structure was used. With little or no cost even then, it may dissolve far beyond the dilute limit, or form a compound that isn't listed. The other elements' sites weren't calculated, and may be cheaper. The host lies 110 meV per atom above its competing phases, which set the chemical potentials. Its own atoms' are on average that much higher, and one element's may be several times that, which would shift the heats.", "Relaxing moves the nearest atoms: 3 C by 0.06 Å outwards on average. By the cell's stress and the host's bulk modulus, each atom of Sc would swell the crystal by 2.9 Å³, or 23% of a mean atom's volume. The Sc has next to no moment."]}, "run_times": {"this_property": ["Choice of a supercell: 2 s on 16 vCPUs (AMD EPYC).", "r²SCAN single point, 5 runs: from 10 s (12 atoms, 1,024 k-points) to 3.6 min (48 atoms, 256 k-points) on 16 vCPUs (AMD EPYC), summing to 5.4 min.", "r²SCAN relaxation in a fixed cell, 2 runs (48 atoms, 3×3×3 k-mesh): 44 s (4 steps) and 56 s (5 steps) on 16 vCPUs (AMD EPYC).", "Together these used 1.9 vCPU-hours.", "Its runs, timed or not, include those on the perfect crystal, but not any shared ones behind its elements' energies and its competing phases."]}}